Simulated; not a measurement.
{"step": "SiHN(CH3)2* → SiN(CH3)2* + H*", "face": "Mo(110)", "about": "Part of a network of reactions for the thermal atomic layer deposition of Mo on itself. The slab was cut from the crystal at rev-vdW-DF2's lattice (a = 3.149 Å), and is 6.7 Å thick, with its lowest 50% of atoms held. In rev-vdW-DF2's tests of this slab with Cl, CO and an adatom, a finer k-mesh than the energies' moved an energy of adsorption by up to 0.03 eV (1.5%), a wider cell (where the site was the same) by 0.02 eV (0.8%), and more held layers by 0.02 eV (0.9%), where the percentages are of those energies' mean size. ", "method": "Plane-wave PAW DFT in our DFT code. rev-vdW-DF2 made the structures and vibrations, from starts that learned potentials proposed, and r²SCAN+rVV10, optB88-vdW and RPBE are single points on those structures. optB88-vdW is close kin to rev-vdW-DF2, so their agreement shows little, and RPBE has no dispersion, so it binds large fragments too weakly. A star marks what is adsorbed. Each fragment is alone in its cell on a clean face, where a film that grows is crowded and rough. Energies are electronic, with no zero-point energy unless they say so. The slab is Mo64, with its lowest 32 atoms held, in a cell of 1.12 nm² by 25 Å, with a dipole correction. Its k-mesh is 2×2 shifted for structures and 3×3 for energies, which are extrapolated from a Gaussian smearing of 0.2 eV. Each energy had a search for lower electronic states. rev-vdW-DF2's also tested for a magnet, and the other methods have spin only where it found one. Wavenumbers are with the slab held still, so by the reduced mass the stretch of a bond to one of its atoms is too low, by up to about half where that atom is much the lighter. Reactants and products are each at their lowest found, and apart, from runs that aren't among those timed here. Atoms count as bonded within 1.22 times the sum of their covalent radii plus 0.1 Å, and hollows of different stacking aren't told apart.", "search": "The learned potential PET-MAD began 18 scans and 40 guesses with the bonds half made, and refined the lowest, which it also tried at 24 other places. Another learned potential climbed from 32 copies of the lowest tops. DFT tried 4 of the lowest paths, and a lower one may exist. Moves between sites and conformers are taken to be faster than the step. One calculator jumped between all these structures, which is the likely cause of any warning on its trajectory's energy.", "known_errors": ["Against 15 barriers of small molecules on Ru, Rh, Ir and NiAl, derived from measurements (three are those of functionals that match molecular beams, one of them RPBE), the mean absolute error was 0.41 eV (46% of the mean size) in rev-vdW-DF2, 0.50 (55%) in r²SCAN+rVV10, 0.35 (39%) in optB88-vdW and 0.16 (18%) in RPBE. On average rev-vdW-DF2 put the 7 from the gas 0.56 eV (77%) too low, the 5 splittings on the surface 0.29 eV (31%) too low and the 3 recombinations 0.28 eV (22%) too high. In rev-vdW-DF2, 29 differences between them of over 0.2 eV (0.87 on average) were 58% off, and 86% had the right sign. So rev-vdW-DF2 missed our pass mark (0.2 eV and 25%, with differences under 50% off and 85% right in sign). RPBE met it. Trends between faces are barely tested. No measured case had a halogen, a precursor or a large ligand, or was on Mo or a silicide.", "A random 162 steps were searched again on PET-MAD alone, about three times as hard and from another seed. In rev-vdW-DF2 its top was over 0.1 eV lower (about 14% of a typical barrier) in 24, and that much higher in 11. Only 10 of the lower ones were converged saddles that lead to the products, and those were at most 0.5 eV lower.", "As a test of the program alone, VASP made r²SCAN+rVV10 single points on the same structures for 1099 steps of smaller fragments without spin. Its barriers differed from our DFT code's by a mean 0.004 eV (0.6% of their mean size), and by at most 0.03."], "outcome": "The top is a saddle that was converged on DFT's forces, with a negative curvature along its mode. DFT relaxations from its two sides gave the structures before and after it. Those could stop at 0.05 eV/Å, so either may be a shelf and no true minimum.", "top_above_the_reactants_eV": {"rev-vdW-DF2": 0.02, "r²SCAN+rVV10": 0.01, "optB88-vdW": 0.03, "RPBE": 0.02, "range": "0.02 eV, of values near zero (0.02 eV without RPBE)"}, "reaction_energy_eV": {"rev-vdW-DF2": -0.39, "r²SCAN+rVV10": -0.43, "optB88-vdW": -0.38, "RPBE": -0.38, "range": "0.05 eV, 13% of their mean size (0.05 eV without RPBE)", "signs": "agree"}, "rates": {"about": "By transition-state theory, at kT/h over the highest in free energy of the top and the two sides, with no tunnelling, diffusion or count of equivalent paths. Where two fragments meet, a constant is per site, and is to be multiplied by both coverages. The adsorbate's atoms vibrate harmonically on a rigid slab, with imaginary modes and those under 50 cm⁻¹ raised to that, which understates the entropy of what is loosely bound.", "°C": [200, 300, 400], "forward": {"rev-vdW-DF2_zero_point_change_to_the_top_eV": -0.05, "rev-vdW-DF2_prefactor_over_the_top_at_300_°C_per_s": "5.2e+12", "log10_rate_constant_per_s": {"rev-vdW-DF2": [13.0, 13.0, 13.0], "r²SCAN+rVV10": [13.0, 13.1, 13.1], "optB88-vdW": [12.9, 12.9, 12.9], "RPBE": [13.0, 13.0, 13.0], "range": [0.1, 0.2, 0.2], "range_without_RPBE": [0.1, 0.2, 0.2]}}, "backward": {"rev-vdW-DF2_zero_point_change_to_the_top_eV": -0.03, "rev-vdW-DF2_prefactor_over_the_top_at_300_°C_per_s": "7.0e+12", "log10_rate_constant_per_s": {"rev-vdW-DF2": [8.8, 9.5, 10.1], "r²SCAN+rVV10": [8.3, 9.2, 9.8], "optB88-vdW": [8.7, 9.5, 10.0], "RPBE": [8.8, 9.6, 10.1], "range": [0.5, 0.4, 0.3], "range_without_RPBE": [0.5, 0.3, 0.3]}}}, "in_rev-vdW-DF2": {"apart": {"SiHN(CH3)2*": "Si to 4 Mo; H to 1 Mo", "SiN(CH3)2*": "Si to 4 Mo", "H*": "H to 3 Mo"}, "along_the_path": {"before": {"eV_against_the_top_on_the_structures_mesh": -0.01, "parting_Si10–H11_Å": 1.7, "bonded": "Si to 4 Mo; H to 1 Mo"}, "top": {"eV_against_the_top_on_the_structures_mesh": 0.0, "parting_Si10–H11_Å": 1.83, "bonded": "Si to 4 Mo; H to 1 Mo"}, "after": {"eV_against_the_top_on_the_structures_mesh": -0.24, "parting_Si10–H11_Å": 2.63, "bonded": "Si to 4 Mo; H to 3 Mo"}}, "at_the_top": {"bonds_to_the_slab_Å": {"Si10–Mo(s)": [2.46, 2.46, 2.77, 2.99], "H11–Mo(s)": [1.83]}, "own_bonds_Å": {"C1–N5": 1.45, "N5–C6": 1.46, "N5–Si10": 1.71, "Si10–H11": 1.83}, "bader_charge_e": -0.35, "bader_charges_e": {"C1": 0.35, "N5": -1.46, "C6": 0.35, "Si10": 0.81}, "work_function_eV": {"clean": 4.84, "with_it": 4.22}, "d_band_centre_of_the_bonded_atoms_when_clean_eV": -0.21, "largest_move_of_a_slab_atom_Å": 0.08, "wavenumbers_cm-1": "191i 40 47 74 105 172 177 200 214 264 339 387 565 690 980 1052 1075 1122 1163 1273 1396 1420 1423 1433 1445 1468 1554 2890 2894 2931 2939 3002 3014", "structure_Å": "C1 0.00 0.00 4.38; H2 -0.56 -0.69 3.74; H3 -0.72 0.52 5.04; H4 0.68 -0.59 5.02; N5 0.75 0.95 3.57; C6 1.50 1.94 4.34; H7 2.02 2.63 3.66; H8 2.26 1.44 4.97; H9 0.83 2.52 4.99; Si10 0.73 0.98 1.86; H11 0.55 -0.83 1.67; Mo(s) -1.00 2.20 0.08; Mo(s) -0.12 -0.42 0.02; Mo(s) 1.77 2.23 0.01; Mo(s) 2.69 -0.37 0.04"}}, "run_times": ["a search for a fragment's poses with the learned potential PET-MAD (75 atoms): 498 s on 16 vCPUs (AMD EPYC).", "a search for a step's saddles with the learned potential PET-MAD (75 atoms): 823 s on 16 vCPUs (AMD EPYC).", "rev-vdW-DF2 search for a saddle and its ends in our DFT code, with the learned potential PET-MAD choosing the steps, 2 runs (75 atoms): 346 to 944 s each on 16 vCPUs (AMD EPYC).", "rev-vdW-DF2 relaxation of a slab in our DFT code (64 atoms): 29 s on 16 vCPUs (AMD EPYC).", "rev-vdW-DF2 single point on a slab in our DFT code, with a search for lower electronic states, 3 runs (64 to 75 atoms): 20 to 741 s each on 16 vCPUs (AMD EPYC).", "r²SCAN+rVV10 single point on a slab in our DFT code, with a search for lower electronic states, 2 runs (64 to 75 atoms): 166 to 266 s each on 16 vCPUs (AMD EPYC).", "optB88-vdW single point on a slab in our DFT code, with a search for lower electronic states, 2 runs (64 to 75 atoms): 41 to 107 s each on 16 vCPUs (AMD EPYC).", "RPBE single point on a slab in our DFT code, with a search for lower electronic states, 2 runs (64 to 75 atoms): 45 to 68 s each on 16 vCPUs (AMD EPYC).", "searches for saddles and their ends with a learned potential, and not DFT (75 atoms): 22 s on one shared H100.", "rev-vdW-DF2 force constants of an adsorbate by finite differences in our DFT code, 2 runs (75 atoms): 708 to 959 s each on 16 vCPUs (AMD EPYC)."]}